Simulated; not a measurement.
{"formula": "TiRuAl", "space_group": "Cmcm", "property": "orbital make-up of the electronic states", "method": {"name": "r²SCAN, with Löwdin's projections of the states", "program": "our DFT code", "known_error": "In our tests on 61 crystals, our DFT code and VASP agreed within 0.05 eV on a centre and 1 point on a share nine times in ten, but another choice of orbitals often changes a share by 10 to 60% of itself, and typically moves a centre by 0.1 eV, or by 0.3 for an early metal's d and 0.7 for a metal's p."}, "notes": ["Our DFT code projects the states on free atoms' orbitals, made orthogonal by Löwdin's method, and our own script averages over energy, so counts and shares are approximate.", "A shell's centre is the mean energy of the middle 80% of its filled states, over all its element's atoms, and its marks are the means around their 10% and 90% points. Its count includes its share of the bonds, so a formally empty shell has one too.", "Energies are from the Fermi level, and states are counted down to −12 eV, or −17 for Ti 3d and Al 3p. A shell may have gaps between its marks, so its centre is a mean and needn't be a level. Weight in a distant band can pull a mark far out, and the centre too.", "Densities of states are of both spins, and are converged to about 5%, except beside narrow peaks and in dips. Those at the Fermi level are averaged over about 0.1 eV, so beside a steep edge they take in its tail.", "The rest of the states lies in shells that aren't named, such as most elements' outer s, or in no orbital, as between the atoms. Most metals' empty p shells aren't projected on, so their neighbours' counts and shares take in part of that weight."], "structure": {"cell": {"a": 4.372, "b": 9.261, "c": 4.347}, "sites": [["Ti", "4c", 0, 0.1012, 0.25], ["Ru", "4c", 0, 0.7495, 0.25], ["Al", "4c", 0, 0.4107, 0.25]], "relaxed_in": "r²SCAN", "starting_structure": "a calculated one from the Alexandria database"}, "values": {"filled_shells": {"Ti 3d": {"electrons_per_atom": 2.8, "centre_eV": -2.14, "lower_mark_eV": -4.8, "upper_mark_eV": -0.3}, "Ru 4d": {"electrons_per_atom": 7.5, "centre_eV": -3.03, "lower_mark_eV": -4.9, "upper_mark_eV": -1.6}, "Al 3p": {"electrons_per_atom": 2.3, "centre_eV": -3.61, "lower_mark_eV": -6.5, "upper_mark_eV": -1.0}}, "states_at_the_fermi_level_per_eV_per_atom": 0.58, "mean_states_per_eV_per_atom_in_ranges_from_the_fermi_level": {"−1.5 to 0 eV": 0.49, "−0.3 to 0 eV": 0.6, "0 to 0.3 eV": 0.56, "0 to 1.5 eV": 0.73}, "shares_at_the_fermi_level_percent": {"Ti 3d": 62, "Ru 4d": 20, "Al 3p": 11, "the rest": 8}, "states_at_the_fermi_level_per_eV_per_atom_of_its_element": {"Ti 3d": 1.07, "Ru 4d": 0.35, "Al 3p": 0.18}}, "ground_state": {"method": "r²SCAN", "program": "our DFT code", "energy_above_hull_meV_per_atom": 76, "magnetic_order": "none"}, "notes_on_the_results": {"notes": ["Within 1.5 eV of the Fermi level the density of states, per eV and atom and averaged over about 0.1 eV, is highest (1.01) at +1.20 eV. Within 1.5 eV of the Fermi level it is lowest (0.26) at −0.75 eV."]}, "run_times": {"this_property": ["Our DFT code, r²SCAN single point with density of states (6 atoms, 648 k-points, 4,335-point k-mesh for the density of states): 11 s on 16 vCPUs (AMD EPYC)."]}}